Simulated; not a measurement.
{"formula": "MnH2Se2O8", "space_group": "P2_1/c", "property": "band gap", "method": {"name": "HSE06, without phonons or spin–orbit coupling", "program": "dft", "known_error": "In our tests on eight chalcogenides of divalent manganese, HSE06 missed the measured gap by 0.3 eV on average, and was about 1 eV too narrow in the one oxide."}, "notes": ["Whether the gap is direct is judged in the zone of the magnetic cell, which is twice as large as the crystal's primitive cell and folds its bands.", "Excitations within a partly filled d shell can absorb light far below this gap.", "The remaining notes are on the crystal's structure and ground state.", "r²SCAN+U can choose the wrong magnetic order, or give one to a crystal that really has none."], "structure": {"cell": {"a": 6.894, "b": 10.453, "c": 9.908, "beta": 109.96}, "sites": [["Mn", "4e", 0.1342, 0.0278, 0.3031], ["H", "4e", 0.3, 0.037, 0.8989], ["H", "4e", 0.3104, 0.7124, 0.6938], ["Se", "4e", 0.1301, 0.1805, 0.9863], ["Se", "4e", 0.3411, 0.581, 0.1477], ["O", "4e", 0.0722, 0.6325, 0.6496], ["O", "4e", 0.0941, 0.1679, 0.1389], ["O", "4e", 0.1974, 0.6029, 0.9809], ["O", "4e", 0.1997, 0.5263, 0.2399], ["O", "4e", 0.2046, 0.177, 0.4608], ["O", "4e", 0.3267, 0.0757, 0.9963], ["O", "4e", 0.4311, 0.7294, 0.2158], ["O", "4e", 0.4518, 0.5029, 0.8226]], "relaxed_in": "r²SCAN+U (U = 1.7 eV on Mn)", "starting_structure": "a measured one from the Crystallography Open Database"}, "values": {"band_gap_eV": 3.91, "gap_type": "indirect, but nearly direct", "least_direct_gap_eV": 3.92, "sizes_of_the_largest_moments_within_atomic_spheres_μB": {"Mn": 4.26}}, "ground_state": {"method": "r²SCAN+U", "program": "dft", "energy_above_hull_meV_per_atom": 30, "band_gap_eV": 2.8, "magnetic_order": "antiferromagnetic"}, "run_times": {"this_property": ["HSE06 single point (104 atoms, 4 k-points, spin-polarised): 77 s on 32 vCPUs (AMD EPYC)."]}}